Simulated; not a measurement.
{"material": "amorphous SiO₂/largely crystalline HfO₂ with an oxide layer of 75% Nb and 25% Ge", "family": "dipole layers between amorphous silica and largely crystalline hafnia", "design": {"dopant": "Ge", "codopant": "Nb", "share": 75}, "added_cations_1e14_per_cm2": {"Ge": 1.81, "Nb": 5.44}, "method": "Learned potentials made this structure. NEP89 quenched the two films, and PET-MAD relaxed them, and then, with every mass set to 25 u, melted the middle of the stack at 5000 K, held it at 3200 K for 4.5 ps, cooled it to 1400 K in 9 ps and then to 100 K, and relaxed it. r²SCAN at 500 eV (PAW, Γ point, dipole correction) then relaxed it for up to 12 steps, towards 0.12 eV/Å. Atoms tagged 0 stayed where the potentials put them, and those tagged 2 moved as one body. The undoped stacks' and crystalline oxides' values were calculated beforehand in the DFT code, with the same PAW files. A threshold shift is the vacuum step of a blank, which is the same stack with a layer of HfO₂, less this stack's.", "check_against_measurements": "This method missed its check: for six elements, differences between mean shifts were 0.32 V off, where 0.25 was allowed and predicting no change gives 0.44. That supports a large change's direction, and not its size. The other quantities are unchecked. No measured shift was compared for Ge. No measured shift was compared for Nb.", "limits": "There is no silicon channel, gate metal or fixed charge, and the layer was put at the interface by hand. The potentials have no explicit long-range electrostatics. PET-MAD's energies favour large dipoles more than r²SCAN's do, so it probably exaggerates differences between layers. The slab's free faces can set its gap. The melt's height is fixed by an assumed volume for each oxide, which the added thickness mostly repeats.", "note": "This is one small glass. Its step scatters from glass to glass by 0.6 to 1.2 V, depending on the layer, so only the mean of many is a prediction. A state's shares are as the DFT code divides it among the atoms, and another division would give other shares.", "zero_of_the_shifts": "The blank only adds HfO₂ to HfO₂, which should shift nothing, yet its vacuum step lies 0.26 ± 0.05 V from that of the stack with no layer, for an unknown cause. So the zero of these shifts is unsure by about that much, and those from the blank were mostly more negative than the measured ones. This layer's mean shift is negative from the blank and positive from the stack with no layer, so the calculation doesn't show which way it moves a threshold.", "threshold_shift_of_all_cells_V": {"mean": -0.16, "standard_error": 0.061, "cells": 126, "mean_from_the_stack_with_no_layer": 0.1}, "r2SCAN": {"vacuum_step_hafnia_less_silica_eV": -1.491, "slab_gap_eV": 3.248, "highest_filled_state_shares": {"O": 0.95, "Si": 0.0, "Hf": 0.05, "Ge": 0.0, "Nb": 0.0}, "lowest_empty_state_shares": {"O": 0.32, "Si": 0.01, "Hf": 0.02, "Ge": 0.0, "Nb": 0.65}, "threshold_shift_V": 0.32, "largest_force_left_eV_per_angstrom": 0.111, "dopants": {"Ge": {"effective_coordination_number": 3.98, "oxygen_bond_angstrom": 1.753, "share_of_its_oxygens_on_Si": 0.12, "share_of_its_oxygens_on_Hf": 0.38}, "Nb": {"effective_coordination_number": 4.97, "oxygen_bond_angstrom": 1.931, "share_of_its_oxygens_on_Si": 0.25, "share_of_its_oxygens_on_Hf": 0.54}}, "Si_O_Si_bridges": 44, "oxygens_on_one_Si": 9, "O_O_bonds": 0}, "structure_from_the_learned_potentials": {"cell_angstrom": [10.5, 10.5, 29.0], "elements": "O O O O O Si Si O O O O O O O Si O O Si O O O Si Si Si Si O O Si O O O Si O Si O O O O O O O Si O O O Si O Si O O Si Si O O Si O Si O O Si Si O O O Si O Si O O Si O Si Hf Hf Hf Hf Hf O O O O Hf O O Hf O Hf Hf Hf O O O O Hf O Hf O O O O O O O O O O O O O O O Hf Hf O Hf O Hf O O O Hf O Hf O O O O Hf O Hf O Hf Hf Hf O O O O O O O O O Hf O Ge Ge O O O Nb O O Nb O O O O O O O O O O O Nb Nb Nb Nb O O", "tags": "111011110011111000011110100010110000011011011000010000010010110001100001212121212122212122111222111222212211211212212212111122111111212212212211111111111111111111111111111", "positions_angstrom": [[5.21, 8.032, 10.657], [2.519, 8.014, 10.4], [2.115, 4.786, 9.88], [6.349, 4.383, 5.537], [6.768, 9.085, 8.891], [3.806, 7.639, 11.339], [2.47, 4.993, 11.451], [3.667, 6.069, 11.581], [3.03, 7.819, 5.889], [0.044, 4.913, 8.267], [10.294, 0.412, 9.619], [9.614, 8.784, 12.68], [8.588, 1.826, 11.44], [8.024, 4.524, 10.615], [3.854, 0.811, 10.589], [4.617, 9.996, 6.058], [5.6, 1.878, 5.543], [1.66, 4.864, 8.324], [2.139, 3.711, 7.291], [1.872, 0.824, 14.134], [7.487, 9.368, 11.34], [7.519, 3.013, 11.011], [2.483, 9.06, 9.168], [7.954, 4.515, 5.801], [7.277, 5.947, 10.695], [3.749, 8.804, 8.238], [10.024, 2.492, 7.223], [2.183, 3.877, 5.67], [6.575, 2.648, 9.752], [4.959, 3.397, 7.616], [4.203, 0.621, 18.138], [8.826, 8.44, 11.286], [3.728, 3.622, 5.241], [8.817, 10.15, 5.937], [9.662, 0.844, 5.206], [1.021, 2.878, 5.075], [1.15, 9.013, 8.236], [5.49, 4.641, 14.329], [6.731, 6.474, 9.235], [2.187, 6.271, 7.728], [1.319, 5.544, 12.494], [6.498, 4.673, 13.097], [5.723, 0.973, 8.016], [9.603, 8.535, 9.85], [2.68, 0.02, 9.821], [6.803, 7.678, 8.088], [1.872, 5.429, 5.262], [10.202, 9.527, 8.72], [5.679, 7.827, 6.919], [4.05, 2.182, 9.77], [5.149, 3.364, 5.989], [10.038, 2.383, 5.595], [9.385, 9.998, 7.438], [8.171, 4.303, 7.417], [5.798, 0.552, 6.434], [6.186, 5.746, 11.899], [9.48, 3.697, 8.165], [8.848, 3.365, 5.055], [0.752, 2.524, 10.988], [4.233, 8.568, 6.724], [6.186, 9.296, 10.388], [9.273, 2.837, 9.46], [7.244, 10.468, 6.054], [8.555, 5.945, 5.285], [9.135, 7.288, 6.004], [6.635, 3.216, 12.372], [5.346, 2.348, 8.79], [8.223, 7.359, 7.363], [0.26, 7.228, 6.182], [1.817, 6.752, 6.217], [8.934, 8.699, 5.202], [9.914, 1.724, 10.461], [0.845, 1.349, 23.509], [5.1, 4.862, 19.761], [3.44, 3.1, 22.424], [10.305, 8.408, 19.763], [8.688, 6.599, 22.401], [6.137, 3.035, 19.736], [2.323, 4.848, 22.128], [8.988, 8.162, 18.305], [7.568, 4.85, 22.116], [2.393, 6.611, 18.789], [4.811, 3.104, 23.897], [7.253, 10.094, 23.934], [6.105, 1.348, 23.52], [3.745, 8.272, 18.389], [3.441, 6.601, 22.421], [7.47, 3.316, 18.026], [8.686, 10.099, 22.4], [1.997, 3.097, 23.945], [6.494, 8.279, 18.261], [5.763, 2.718, 16.882], [3.7, 6.586, 20.316], [6.105, 4.849, 23.517], [10.055, 3.099, 23.876], [0.849, 4.847, 23.511], [1.168, 10.352, 19.766], [2.904, 3.554, 12.105], [0.047, 5.656, 15.092], [4.85, 1.356, 21.939], [4.85, 8.35, 21.937], [7.254, 6.599, 23.932], [1.996, 6.6, 23.938], [3.733, 10.07, 20.306], [7.569, 8.349, 22.113], [10.097, 1.353, 21.919], [4.394, 1.868, 14.77], [8.958, 3.166, 20.305], [10.098, 8.353, 21.921], [0.463, 2.198, 17.774], [6.312, 5.042, 18.148], [6.107, 8.347, 23.516], [7.657, 6.596, 18.556], [7.253, 3.1, 23.934], [0.849, 8.35, 23.508], [0.941, 6.615, 20.142], [3.438, 10.102, 22.42], [4.809, 10.102, 23.892], [8.879, 4.856, 18.336], [1.994, 10.1, 23.941], [5.17, 0.812, 16.362], [8.941, 6.597, 20.27], [5.097, 1.319, 19.882], [8.128, 1.512, 18.609], [10.056, 6.6, 23.875], [4.809, 6.601, 23.897], [9.854, 10.418, 17.964], [5.222, 8.364, 19.824], [1.166, 4.973, 18.238], [4.326, 3.634, 15.583], [6.308, 10.22, 19.823], [10.214, 4.833, 19.836], [8.686, 3.1, 22.401], [9.972, 1.438, 19.672], [2.322, 1.352, 22.126], [10.098, 4.848, 21.923], [9.023, 10.065, 20.28], [2.324, 8.353, 22.127], [4.848, 4.854, 21.938], [0.935, 3.048, 19.959], [10.053, 10.105, 23.874], [7.569, 1.349, 22.122], [1.321, 8.298, 18.304], [7.81, 9.929, 18.301], [4.34, 9.744, 15.216], [0.338, 0.731, 16.8], [1.315, 4.917, 14.161], [0.311, 0.599, 12.277], [0.793, 3.224, 13.85], [1.958, 0.041, 16.914], [2.264, 3.403, 18.531], [8.401, 6.911, 11.321], [7.916, 6.458, 16.391], [1.676, 2.16, 12.603], [1.689, 8.881, 14.056], [3.346, 0.9, 12.151], [2.782, 4.84, 15.038], [7.96, 5.11, 13.717], [5.303, 0.106, 10.653], [6.22, 6.579, 20.119], [10.044, 0.304, 15.273], [3.59, 2.996, 20.047], [2.96, 2.748, 16.987], [6.898, 0.035, 16.642], [3.823, 8.612, 12.645], [8.718, 5.178, 15.428], [0.202, 9.964, 13.711], [2.559, 9.853, 18.605], [3.284, 10.01, 13.798], [3.626, 4.955, 18.328], [8.339, 3.533, 16.147]]}, "structure_after_r2SCAN": {"cell_angstrom": [10.5, 10.5, 29.0], "elements": "O O O O O Si Si O O O O O O O Si O O Si O O O Si Si Si Si O O Si O O O Si O Si O O O O O O O Si O O O Si O Si O O Si Si O O Si O Si O O Si Si O O O Si O Si O O Si O Si Hf Hf Hf Hf Hf O O O O Hf O O Hf O Hf Hf Hf O O O O Hf O Hf O O O O O O O O O O O O O O O Hf Hf O Hf O Hf O O O Hf O Hf O O O O Hf O Hf O Hf Hf Hf O O O O O O O O O Hf O Ge Ge O O O Nb O O Nb O O O O O O O O O O O Nb Nb Nb Nb O O", "tags": "111011110011111000011110100010110000011011011000010000010010110001100001212121212122212122111222111222212211211212212212111122111111212212212211111111111111111111111111111", "positions_angstrom": [[5.206, 8.058, 10.734], [2.515, 8.237, 10.461], [2.126, 4.901, 9.89], [6.349, 4.383, 5.537], [6.731, 9.076, 8.896], [3.764, 7.826, 11.428], [2.366, 5.161, 11.476], [3.5, 6.282, 11.745], [3.03, 7.819, 5.889], [0.044, 4.913, 8.267], [10.28, 0.406, 9.584], [9.587, 8.836, 12.549], [8.596, 1.866, 11.445], [8.028, 4.589, 10.63], [3.802, 0.907, 10.531], [4.617, 9.996, 6.058], [5.6, 1.878, 5.543], [1.66, 4.864, 8.324], [2.139, 3.711, 7.291], [1.636, 0.958, 14.012], [7.459, 9.508, 11.286], [7.57, 3.035, 10.915], [2.488, 9.161, 9.138], [7.954, 4.515, 5.801], [7.156, 5.946, 10.665], [3.749, 8.804, 8.238], [10.024, 2.492, 7.223], [2.183, 3.877, 5.67], [6.659, 2.679, 9.636], [4.959, 3.397, 7.616], [3.878, 0.501, 18.063], [8.726, 8.486, 11.214], [3.728, 3.622, 5.241], [8.817, 10.15, 5.937], [9.662, 0.844, 5.206], [1.021, 2.878, 5.075], [1.15, 9.013, 8.236], [5.18, 4.363, 14.107], [6.658, 6.455, 9.188], [2.187, 6.271, 7.728], [1.12, 5.653, 12.44], [6.272, 4.539, 12.949], [5.723, 0.973, 8.016], [9.541, 8.51, 9.801], [2.674, 0.182, 9.636], [6.803, 7.678, 8.088], [1.872, 5.429, 5.262], [10.202, 9.527, 8.72], [5.679, 7.827, 6.919], [4.105, 2.297, 9.79], [5.149, 3.364, 5.989], [10.038, 2.383, 5.595], [9.385, 9.998, 7.438], [8.171, 4.303, 7.417], [5.798, 0.552, 6.434], [5.987, 5.624, 11.757], [9.48, 3.697, 8.165], [8.848, 3.365, 5.055], [0.803, 2.592, 10.789], [4.233, 8.568, 6.724], [6.134, 9.343, 10.38], [9.243, 2.831, 9.469], [7.244, 10.468, 6.054], [8.555, 5.945, 5.285], [9.135, 7.288, 6.004], [6.562, 3.131, 12.216], [5.375, 2.364, 8.775], [8.223, 7.359, 7.363], [0.26, 7.228, 6.182], [1.817, 6.752, 6.217], [8.934, 8.699, 5.202], [9.936, 1.688, 10.492], [0.465, 1.204, 23.412], [4.734, 4.712, 19.662], [3.06, 2.954, 22.327], [9.942, 8.247, 19.684], [8.308, 6.454, 22.304], [5.764, 2.879, 19.589], [1.943, 4.702, 22.031], [8.644, 8.026, 18.22], [7.188, 4.705, 22.019], [2.033, 6.472, 18.698], [4.431, 2.958, 23.8], [6.873, 9.948, 23.837], [5.725, 1.202, 23.423], [3.384, 8.138, 18.292], [3.061, 6.456, 22.324], [7.121, 3.189, 17.89], [8.306, 9.954, 22.303], [1.617, 2.951, 23.848], [6.143, 8.149, 18.182], [5.411, 2.618, 16.668], [3.332, 6.453, 20.221], [5.725, 4.704, 23.42], [9.675, 2.953, 23.779], [0.469, 4.701, 23.414], [0.816, 10.267, 19.652], [2.797, 3.723, 12.15], [-0.239, 5.595, 15.044], [4.47, 1.21, 21.841], [4.47, 8.204, 21.84], [6.874, 6.454, 23.834], [1.616, 6.454, 23.84], [3.367, 9.916, 20.208], [7.189, 8.203, 22.016], [9.717, 1.207, 21.822], [4.092, 1.541, 14.586], [8.599, 3.03, 20.208], [9.718, 8.208, 21.824], [0.136, 2.086, 17.67], [5.96, 4.894, 18.058], [5.727, 8.201, 23.418], [7.291, 6.459, 18.462], [6.873, 2.955, 23.836], [0.469, 8.205, 23.411], [0.581, 6.458, 20.05], [3.058, 9.957, 22.323], [4.429, 9.957, 23.795], [8.535, 4.711, 18.23], [1.614, 9.954, 23.844], [4.893, 0.646, 16.335], [8.576, 6.454, 20.171], [4.748, 1.171, 19.812], [7.769, 1.391, 18.516], [9.676, 6.455, 23.778], [4.429, 6.455, 23.8], [9.494, 10.315, 17.827], [4.849, 8.22, 19.732], [0.817, 4.828, 18.137], [3.984, 3.417, 15.351], [5.956, 10.08, 19.753], [9.864, 4.684, 19.735], [8.306, 2.954, 22.304], [9.622, 1.312, 19.567], [1.942, 1.206, 22.029], [9.718, 4.702, 21.826], [8.678, 9.926, 20.171], [1.944, 8.207, 22.03], [4.468, 4.708, 21.841], [0.586, 2.92, 19.85], [9.673, 9.96, 23.777], [7.189, 1.203, 22.025], [0.959, 8.176, 18.254], [7.476, 9.788, 18.241], [3.974, 9.607, 15.342], [0.005, 0.625, 16.691], [1.033, 4.932, 14.06], [0.193, 0.737, 12.066], [0.514, 3.284, 13.634], [1.614, -0.084, 16.824], [1.916, 3.255, 18.396], [8.155, 7.011, 11.338], [7.578, 6.339, 16.318], [1.577, 2.272, 12.464], [1.57, 9.04, 13.898], [3.207, 1.021, 12.046], [2.498, 4.736, 14.953], [7.651, 5.074, 13.673], [5.211, 0.13, 10.613], [5.846, 6.434, 20.018], [9.791, 0.302, 15.116], [3.221, 2.843, 19.941], [2.636, 2.63, 16.828], [6.614, -0.106, 16.56], [3.842, 8.873, 12.676], [8.425, 5.085, 15.365], [0.087, 10.087, 13.553], [2.198, 9.72, 18.508], [3.184, 10.216, 13.838], [3.261, 4.813, 18.251], [8.003, 3.426, 16.026]]}, "run_times": ["melt and quench of 2 cells with the learned potential PET-MAD, 64 runs (171 atoms): 3,231 to 6,951 s each on 4 vCPUs (AMD EPYC).", "r²SCAN relaxation, 127 runs (171 atoms): 97 to 907 s each on 16 vCPUs (AMD EPYC, Intel Xeon).", "HSE06 single point, 4 runs (171 atoms): 388 to 1,281 s each on 16 vCPUs (AMD EPYC, Intel Xeon)."]}